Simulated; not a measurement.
{"formula": "Ag10Si3S11", "space_group": "P-1", "property": "point defect", "of": {"defect": "Ag vacancy", "site": ["Ag", "2i", 0.3916, 0.9674, 0.2989]}, "method": {"name": "HSE06 supercell at one k-point, with the atoms held where r²SCAN left them after a search in PBEsol, and corrected for its size", "program": "VASP 6.6.1, with our DFT code for the band gap and the permittivities, and pydefect 0.10.1 for the correction"}, "notes": ["A shallow level's depth isn't the hybrid's own, since the model takes its mass and permittivity from the study in r²SCAN.", "The remaining notes are on the crystal's structure and ground state.", "r²SCAN puts Cu's and Ag's filled d levels too high, so such a compound's gap is typically 0.6 to 1.1 eV too narrow, and can close."], "caution": "Some of these results are doubtful; see the notes after them.", "values": {"host_band_gap_eV": 2.01, "stable_charges": [0, -1], "transition_levels": [{"charges": "0/-1", "above_valence_band_eV": 0.16, "below_conduction_band_eV": 1.85, "kind": "shallow acceptor"}]}, "structure": {"cell": {"a": 6.433, "b": 12.389, "c": 13.569, "alpha": 68.7, "beta": 80.06, "gamma": 79.15}, "sites": [["Ag", "2i", 0.0087, 0.2668, 0.3129], ["Ag", "2i", 0.0588, 0.687, 0.4706], ["Ag", "2i", 0.1143, 0.9625, 0.6534], ["Ag", "2i", 0.2051, 0.5852, 0.0357], ["Ag", "2i", 0.2349, 0.4007, 0.8316], ["Ag", "2i", 0.2864, 0.8375, 0.1225], ["Ag", "2i", 0.2851, 0.3615, 0.6297], ["Ag", "2i", 0.3278, 0.0234, 0.9009], ["Ag", "2i", 0.3916, 0.9674, 0.2989], ["Ag", "2i", 0.3367, 0.7308, 0.8108], ["Si", "2i", 0.1938, 0.1793, 0.0639], ["Si", "2i", 0.3024, 0.5137, 0.3021], ["Si", "2i", 0.4845, 0.2094, 0.4604], ["S", "2i", 0.0168, 0.5258, 0.6647], ["S", "2i", 0.0312, 0.3285, 0.1049], ["S", "2i", 0.1053, 0.0175, 0.1782], ["S", "2i", 0.1111, 0.2021, 0.911], ["S", "2i", 0.1945, 0.8639, 0.5141], ["S", "2i", 0.285, 0.1564, 0.609], ["S", "2i", 0.3232, 0.6796, 0.3084], ["S", "2i", 0.3954, 0.1718, 0.3365], ["S", "2i", 0.4704, 0.4962, 0.1577], ["S", "2i", 0.4705, 0.8186, 0.9456], ["S", "2i", 0.4819, 0.3963, 0.4295]], "relaxed_in": "r²SCAN", "starting_structure": "a calculated one from the Materials Project"}, "ground_state": {"method": "r²SCAN", "program": "our DFT code", "energy_above_hull_meV_per_atom": 0, "magnetic_order": "none"}, "notes_on_the_results": {"notes": ["Charges from +1 to −1 were calculated, in a supercell of 96 atoms whose images lie 12.8 Å apart. There, at one mean-value k-point, away from Γ, VASP relaxed 14 defect structures with PBEsol, and then, with r²SCAN, the best at each charge that the defect held. A relaxation stops, often at its first step in the second functional, once it is predicted to gain under 4 meV more in the first or 8 meV in the second, and that gain is counted. One that runs out of steps may have up to 50 meV left. The size correction (after Kumagai and Oba) uses a static permittivity of 11.3 to 14.7 by axis. Of three sites it is on the one that is lowest at a charge of −1, by 0.06 and 0.21 eV in PBEsol. Its other charges were started only there, and on another site its levels may differ. Of the ten sites that Ag has, only three were calculated.", "VASP then ran HSE06 on two of the defect's structures and on the perfect cell, with the atoms held. Those are the states that were stable in r²SCAN or might become so, and the hybrid hasn't tested any other charge. The valence-band top is the perfect cell's highest level, moved by r²SCAN's step from its k-point to the true top, and the gap of 2.0 eV is HSE06's by our DFT code.", "As the Fermi level rises through the gap, the defect's charge goes from 0 to −1. (0/−1) is shallow: no deeper state of its hole was found, and a hydrogen-like model with a calculated band mass of 1.9 free-electron masses binds it by roughly 0.16 eV. No positive state was found to be stable in the gap.", "Counting from the valence-band top, the study from r²SCAN's energies, in the same gap, has (0/−1) shallow, about 0.16 eV from the valence-band top by a hydrogen-like model.", "At a charge of −1, its 4 nearest S (at first 2.52 to 2.90 Å away) move by up to 0.2 Å outwards and 0.1 Å inwards, and its nearest Ag (at first 2.96 Å away) moves about 0.05 Å inwards.", "In HSE06 some of the charge is in a band at a charge of 0, so that state is left out.", "These further numbers aren't settled. A state at a charge of 0 isn't counted, since some of the charge is in a band. If it is counted, then by HSE06's own states, at 0 and −1, (0/−1) lies 0.22 eV inside the valence band. The energy of so spread a hole depends on the cell. At its one k-point, the perfect crystal's highest filled level lies 0.09 eV below the valence-band top, and the hole gains up to 0.07 eV by exchange with itself.", "The remaining notes are on the crystal's structure and ground state.", "The crystal's relaxation moved far from the starting structure."], "on_the_method": {"known_error": "This sort of defect wasn't checked systematically, but donors' levels deeper than 0.1 eV were 0.3 eV from measured ones on average, and anion vacancies' 0.5 eV."}}, "run_times": {"this_property": ["Our DFT code, r²SCAN single point (48 atoms, 12 k-points): 7 s on 16 vCPUs (AMD EPYC).", "Our DFT code, HSE06 single point with band energies (48 atoms, 6 k-points, bands at 1 k-point): 4.8 min on 32 vCPUs (Intel Xeon).", "Our DFT code, r²SCAN single point with band energies (48 atoms, 30 k-points, bands at 4 k-points): 61 s on 16 vCPUs (Intel Xeon).", "Our DFT code, r²SCAN DFPT Γ-point phonons, permittivity and Born charges with their ground state (48 atoms, 24 k-points, further k-points of its own for the field's response): 38 min on 16 vCPUs (Intel Xeon).", "Our DFT code, r²SCAN DFPT Γ-point phonons with their ground state (48 atoms, 72 k-points): 70 min on 16 vCPUs (Intel Xeon).", "pydefect, finite-size charge corrections, 14 runs: 2 to 4 s each on 4 vCPUs, summing to 39 s.", "Its runs, timed or not, include those on the perfect crystal, and the semilocal search for the defect's structures."]}}